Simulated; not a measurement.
{"formula": "Rb2NaVI6", "space_group": "C2/m", "property": "magnetic ground state among collinear orders", "method": {"name": "r²SCAN+U+rVV10 (U = 1 eV on V)", "program": "dft", "known_error": "On oxides and halides with a U in our tests, it told rightly whether a magnet has a net moment or is an antiferromagnet in 158 of 184, missed measured ordered moments by 0.3 μB on average, and gave an order to 10 of 11 that really have none. Its competing phases and elements may have used any of our builds. Put on one zero, their energies agreed within 0.13 meV per atom in nine of ten, but about one magnetic run in fifty ended in another state."}, "notes": ["The moments are spins alone, and a site's is that within a sphere whose radius is about 0.4 of its atom's shortest bond.", "A label such as I2 counts that element's sites, in the structure's order.", "The values with spin–orbit coupling rest on a further run, with no atom moved and the spins started along c. All the others leave it out.", "In our tests on five chlorides and bromides, the gap in r²SCAN with a U was up to 1.5 eV too narrow.", "With spin–orbit coupling a gap in r²SCAN+U+rVV10 is usually too narrow, so it needn't be nearer the real one than the gap without.", "With a U, an order of the d orbitals can distort a crystal far more than it really does."], "caution": "Some of these results are doubtful; see the notes after them.", "structure": {"cell": {"a": 13.582, "b": 7.961, "c": 7.484, "beta": 102.59}, "sites": [["Rb", "4i", 0.3315, 0, 0.2609], ["Na", "2a", 0, 0, 0], ["V", "2c", 0, 0, 0.5], ["I", "4i", 0.1732, 0, 0.7959], ["I", "8j", 0.0875, 0.2458, 0.3208]], "relaxed_in": "r²SCAN+U+rVV10 (U = 1 eV on V)", "starting_structure": "a calculated one, made by putting other elements into a structure from the Materials Project or the Crystallography Open Database and relaxing it with the learned potential PET-OMat"}, "values": {"magnetic_order": "ferromagnetic", "kind_of_order_is_decided_in_this_method": false, "net_moment_μB_per_formula_unit": 2.0, "magnetisation_T": 0.059, "site_moments_μB": {"V": 2.03, "I2": -0.04}, "with_spin_orbit": {"sizes_of_spin_moments_μB": {"V": 2.03}, "net_spin_moment_μB_per_formula_unit": 2.01}, "without_it_on_the_same_k_points": {"sizes_of_spin_moments_μB": {"V": 2.03}, "net_spin_moment_μB_per_formula_unit": 2.0}, "list_of_orders": [{"order": "spins opposed in all of the V–V pairs at 7.48 Å and half at 7.87 Å", "energy_meV_per_magnetic_atom": -0.3}, {"order": "spins opposed in all of the V–V pairs at 7.48 Å and none at 7.87 Å", "energy_meV_per_magnetic_atom": -0.2}, {"order": "spins opposed in none of the V–V pairs at 7.48 Å and half at 7.87 Å", "energy_meV_per_magnetic_atom": -0.1}, {"order": "parallel spins", "energy_meV_per_magnetic_atom": 0}]}, "ground_state": {"method": "r²SCAN+U+rVV10", "program": "dft", "energy_above_hull_meV_per_atom": 21}, "notes_on_the_results": {"notes": ["By their coarse meshes of k-points, the list's energies can be several meV off.", "The crystal's relaxation moved far from the starting structure.", "The crystal's relaxation began in space group P-3m1 with 10 atoms in the primitive cell, and didn't keep that symmetry.", "The magnetic order is undecided, since the lowest states are too close to rank with confidence. One of them has opposed spins and no net moment, and the values are for another. The spins lie 7.5 Å or more apart and hardly couple, so they would be paramagnetic at all but the lowest temperatures.", "No state is clearly lower than this one, of those found from 11 collinear starts. The list's distances and energies, per V, are from rougher runs with fewer k-points, on the structure relaxed from parallel spins. With the full k-points, and relaxed only where that promised a gain, the best other state lies 0.3 meV per V lower. That is so slight that parallel spins are shown by convention. The gap depends on the order: in r²SCAN+U+rVV10 and on the same k-points, another state, with opposed spins and no net moment, has a gap that is 0.11 eV wider. The list leaves out further states, from +0.7 up.", "The electrons with a U may settle in several states, and this is the lowest that a search found in this cell. The orbitals with a U have less symmetry than the starting structure, and the atoms were free to follow. A run that starts from free atoms' orbitals, with high parallel spins, ends instead in a metal. That lies 35 meV per atom above the lowest state that a search of the orbitals finds, with both on a starting guess that a learned potential had relaxed and DFT hadn't."]}}